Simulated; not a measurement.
{"formula": "Y8CP3Se3", "space_group": "R-3m", "property": "plasma frequency and Fermi velocity", "method": {"name": "r²SCAN", "program": "The DFT code and BoltzTraP2 26.3.1", "known_error": "In our tests on 28 metals, its plasma frequencies missed the measured ones by 13% in the median and were mostly too high, most of all in the magnets Fe and FeSn, at 1.7 and 2.6 times the measured."}, "notes": ["BoltzTraP2 interpolated the bands from 189 irreducible k-points. The sums over the Fermi surface are at 300 K, without spin–orbit coupling. The plasma frequency is Drude's, unscreened. All electrons are taken to have one mean free path λ, which isn't calculated. Correlations that make electrons heavier are left out."], "structure": {"cell": {"a": 7.934, "c": 19.87}, "sites": [["Y", "6c", 0, 0, 0.2571], ["Y", "18h", 0.155, 0.845, 0.0723], ["C", "3a", 0, 0, 0], ["P", "9e", 0.5, 0, 0], ["Se", "9d", 0.5, 0, 0.5]], "relaxed_in": "r²SCAN", "starting_structure": "a calculated one from the Alexandria database"}, "values": {"plasma_frequency_eV": 3.1, "rms_fermi_velocity_1e5_m_per_s": 4.65, "resistivity_times_mean_free_path_1e-16_ohm_m2": 26.2, "lowest_plasma_frequency_eV": 2.47, "highest_plasma_frequency_eV": 3.37, "resistivity_times_mean_free_path_along_best_axis_1e-16_ohm_m2": 22.4, "resistivity_times_mean_free_path_along_worst_axis_1e-16_ohm_m2": 40.1}, "ground_state": {"method": "r²SCAN", "program": "dft", "energy_above_hull_meV_per_atom": 42, "magnetic_order": "none"}, "notes_on_the_results": {"notes": ["The plasma frequency is 3.37 eV in the ab plane and 2.47 along c, with a root mean square of 3.10. On their own k-mesh, these sums have 0.41 states per eV and atom at the Fermi level.", "The resistivity times λ is 22.4 × 10⁻¹⁶ Ω m² in the ab plane and 40.1 along c, with a harmonic mean of 26.2."]}, "run_times": {"this_property": ["r²SCAN single point with band energies, 5 runs (15 atoms, 5×5×5 k-mesh): from 11 s (bands at 32 k-points) to 26 s (bands at 320 k-points) on 16 vCPUs (AMD EPYC), summing to 90 s.", "BoltzTraP2, band interpolation and Boltzmann transport, 3 runs (15 atoms, 5 bands): from 3 s (32 irreducible k-points) to 4 s (189 irreducible k-points) on 4 vCPUs (AMD EPYC), summing to 11 s.", "Together these used 25 vCPU-minutes."]}}